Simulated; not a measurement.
{"material": "V(110) on CaTiO₃(001) (orthorhombic perovskite structure)", "family": "metal films on oxides and halides", "design": {"metal": "V(110)", "substrate": "CaTiO3(001)"}, "interface": "V(110) on CaTiO₃(001) (orthorhombic perovskite structure)", "metal_structure": "bcc", "model": "A clean film on a clean face, at 0 K. It is strained to a common cell with at least six of its atoms to a layer, and never to a smaller one or a multiple of that, even where the two lattices match, so it usually meets the face at many different sites. The work of adhesion is the work to part them, or twice the metal's surface energy if that is less. The contact angle follows from it by the Young–Dupré equation.", "method": "r²SCAN+rVV10 with PAW at 450 eV, in the DFT code. The learned potential PET-MAD searched for the face's reconstruction and the film's placing, and DFT relaxed the lowest that it found, with the ceramic's lower half held and the film's outer layers rigid. There is no dipole correction. Each material's crystal and surface energy, and an insulator's band edges, were calculated once beforehand, and aren't among this design's timed runs.", "check_against_measurements": {"summary": "The work of adhesion was compared with published wetting, mostly read at second hand (Harding 1970, Ogino 1973, Li 1992, Gladkikh 2015, and others). Nearly all is of liquid drops, whose works were divided by 0.78, the median ratio of the liquids' measured tensions to the calculated surface energies. On 46 pairs, changes were 0.73 J/m² off, against 0.84 for predicting none, but changes of substrate alone were no better than predicting none, and Fe, Co and Ni on silica came out about 1 J/m² too low. So the least change is supported only for a change of metal. A single contact angle, fitted to all pairs, does better, at 0.60. Pairs that reacted in the laboratory were left out, though some are allowed here, such as Ti on MgO. The angle was not scored, and the height and the barrier are unchecked. Three pairs that were found later, on Y₂O₃ and BaTiO₃, were missed by 0.4 to 0.6 J/m², and leave those figures nearly as they are. Only 16 of the listed crystals were compared, so the rest are unchecked, as are films of Sb, Bi and compounds.", "properties": {"work of adhesion": {"bar": "missed, with an error in a change of 0.73 J/m² where at most 0.45 was allowed, and 73% of signs right where 80% were needed", "least_change_taken_as_resolved": "0.8 J/m²"}}, "failed": {"a work of adhesion's change between two substrates": "an error in a change of 0.68 J/m², against a bar of 0.45 and 0.60 for predicting no change"}}, "warnings": ["A barrier below about 1 eV may be no barrier at all, since r²SCAN's Fermi level stops near its own conduction edge, which lies up to 0.8 eV below HSE06's.", "There is no Hubbard U, and no spin unless the metal is a magnet, so electrons that pass to the oxide's cations are poorly described."], "caution": "Some of these results are doubtful; see the notes after them.", "work_of_adhesion_J_per_m2": 2.5, "work_to_part_J_per_m2": 2.5, "work_to_part_before_sides_relax_J_per_m2": 5.39, "work_to_part_by_PET_MAD_J_per_m2": 2.24, "given_back_as_sides_relax_J_per_m2": {"film": 0.21, "ceramic": 2.68}, "contact_angle_degrees": 98, "metal_surface_energy_J_per_m2": 2.92, "ceramic_surface_energy_mean_of_both_faces_J_per_m2": 1.35, "first_layer_above_highest_ceramic_atom_angstrom": 1.21, "first_layer_to_nearest_ceramic_atom": {"V–O": {"least_angstrom": 1.91, "mean_angstrom": 2.12, "film_atoms": 13, "film_atoms_near_the_least": 12, "near_means_within_angstrom": 0.35}, "V–Ca": {"least_angstrom": 2.99, "mean_angstrom": 3.39, "film_atoms": 13, "film_atoms_near_the_least": 5, "near_means_within_angstrom": 0.35}, "V–Ti": {"least_angstrom": 2.61, "mean_angstrom": 3.21, "film_atoms": 13, "film_atoms_near_the_least": 3, "near_means_within_angstrom": 0.35}}, "in_the_top_angstrom_of_a_cell_of_the_bare_face": "4 O, 2 Ca and 2 Ti", "area_angstrom2": 82.7, "film_principal_strains": [0.0601, -0.0417], "angle_as_laid_between_film_shortest_in_plane_bond_and_face_shortest_repeat_degrees": 40.0, "k_mesh": [3, 3, 1], "electron_barrier_with_HSE06_edges_eV": -0.03, "ceramic_HSE06_gap_on_its_mesh_eV": 3.94, "barrier_range_over_the_middle_atoms_eV": 1.16, "barrier_definition": "The bulk's HSE06 conduction edge, lined up on the electrostatic potential at the slab's middle atoms, less the slab's r²SCAN+rVV10 Fermi level. The range is the span of those atoms' line-ups. That span is between single sites of a thin, relaxed slab, and isn't the mean's error. In 173 test designs the innermost atoms alone moved the mean by at most about 0.25 eV.", "bulk_HSE06_and_r2SCAN_edges_seconds_on_16_CPUs": 83, "crystals": ["CaTiO₃ is indexed in Pnma, with a = 5.435 Å, b = 7.608 Å, c = 5.350 Å, as DFT relaxed it. It started from the Crystallography Open Database's entry 1567488, which PET-MAD relaxed first."], "structure_relaxed_by_PET_MAD": {"cell_angstrom": [[5.435, 7.608, 0.0], [-5.435, 7.608, 0.0], [0.0, 0.0, 28.95]], "elements": ["O", "O", "O", "O", "O", "O", "Ca", "Ca", "Ti", "Ti", "Ti", "Ti", "Ca", "Ca", "O", "O", "O", "O", "O", "O", "O", "O", "O", "O", "O", "O", "Ca", "Ca", "Ti", "Ti", "Ti", "Ti", "Ca", "Ca", "O", "O", "O", "O", "O", "O", "O", "O", "O", "O", "O", "O", "Ca", "Ca", "Ti", "Ti", "Ti", "Ti", "Ca", "Ca", "O", "O", "O", "O", "O", "O", "O", "O", "O", "O", "O", "O", "Ca", "Ca", "Ti", "Ti", "Ti", "Ti", "Ca", "Ca", "O", "O", "O", "O", "O", "O", "V", "V", "V", "V", "V", "V", "V", "V", "V", "V", "V", "V", "V", "V", "V", "V", "V", "V", "V", "V", "V", "V", "V", "V", "V", "V", "V", "V", "V", "V", "V", "V", "V", "V", "V", "V", "V", "V", "V", "V", "V", "V", "V", "V", "V", "V", "V", "V", "V", "V", "V", "V"], "positions_angstrom": [[-0.917, 11.352, 5.5], [-0.917, 3.744, 5.5], [-0.917, 7.666, 5.5], [4.517, 7.666, 5.5], [2.549, 5.705, 5.98], [-2.886, 5.705, 5.98], [0.227, 1.901, 6.401], [0.227, 9.509, 6.401], [-2.404, 7.555, 6.432], [3.031, 7.555, 6.432], [-2.404, 11.463, 6.432], [-2.404, 3.855, 6.432], [0.188, 13.313, 6.199], [0.188, 5.705, 6.199], [-2.844, 9.509, 6.447], [2.591, 9.509, 6.447], [1.121, 3.99, 7.495], [1.121, 11.598, 7.495], [1.121, 7.42, 7.495], [-4.314, 7.42, 7.495], [-1.641, 11.666, 8.058], [-1.641, 4.058, 8.058], [3.794, 7.352, 8.058], [-1.641, 7.352, 8.058], [-0.138, 9.509, 8.684], [-0.138, 1.902, 8.684], [2.568, 5.705, 9.132], [-2.866, 5.705, 9.132], [-5.295, 7.622, 9.054], [0.14, 7.622, 9.054], [0.14, 3.789, 9.054], [0.14, 11.397, 9.054], [-2.463, 9.509, 9.134], [2.972, 9.509, 9.134], [0.127, 5.705, 9.452], [0.127, 13.313, 9.452], [1.579, 3.496, 10.22], [1.579, 11.104, 10.22], [-3.856, 7.916, 10.22], [1.579, 7.916, 10.22], [-1.124, 11.17, 10.731], [-1.112, 3.516, 10.735], [-1.129, 7.873, 10.697], [4.317, 7.882, 10.731], [2.849, 5.727, 11.486], [-2.608, 5.68, 11.48], [0.254, 1.886, 11.736], [0.192, 9.515, 11.714], [-2.66, 7.621, 11.793], [2.782, 7.634, 11.754], [-2.683, 11.414, 11.784], [-2.665, 3.767, 11.788], [-0.086, 13.274, 11.75], [-0.152, 5.709, 11.752], [-2.813, 9.524, 12.15], [2.564, 9.486, 12.132], [1.155, 4.2, 13.015], [1.22, 11.644, 13.022], [1.15, 7.245, 13.054], [-4.252, 7.295, 12.969], [-1.612, 11.672, 13.451], [-1.567, 3.928, 13.502], [3.84, 7.48, 13.479], [-1.538, 7.324, 13.373], [-0.118, 9.47, 14.043], [0.355, 1.871, 14.134], [2.48, 5.753, 14.273], [-2.899, 5.717, 14.248], [-5.525, 7.624, 14.492], [-0.043, 7.659, 14.505], [-0.02, 3.628, 14.529], [-0.104, 11.44, 14.52], [-2.632, 9.563, 14.399], [2.539, 9.549, 14.384], [-0.498, 5.961, 15.633], [0.327, 13.333, 14.928], [1.563, 4.083, 15.794], [1.155, 10.75, 15.93], [-2.786, 7.744, 15.946], [1.814, 7.699, 15.701], [-2.022, 6.182, 17.07], [-1.508, 8.621, 17.263], [-0.484, 10.906, 17.16], [0.0, 13.382, 16.818], [-0.045, 4.421, 17.058], [0.652, 6.862, 17.1], [1.416, 9.136, 17.172], [-3.005, 3.875, 17.197], [-4.285, 7.918, 17.168], [-3.589, 10.321, 17.288], [2.836, 4.904, 17.154], [3.423, 7.454, 16.976], [-0.978, 2.104, 17.221], [-3.74, 5.91, 19.109], [-2.9, 8.241, 19.236], [-2.055, 10.626, 19.258], [-1.224, 12.958, 19.207], [-1.614, 4.17, 19.234], [-0.809, 6.51, 19.204], [0.055, 8.855, 19.24], [0.88, 11.225, 19.223], [-0.423, 0.056, 19.19], [0.435, 2.4, 19.242], [1.289, 4.779, 19.209], [2.144, 7.098, 19.187], [2.959, 9.45, 19.202], [-2.272, 6.223, 21.345], [-1.436, 8.564, 21.345], [-0.6, 10.905, 21.345], [0.236, 13.246, 21.345], [-0.182, 4.468, 21.345], [0.654, 6.808, 21.345], [1.49, 9.149, 21.345], [-3.108, 3.882, 21.345], [-4.363, 7.979, 21.345], [-3.526, 10.32, 21.345], [2.744, 5.053, 21.345], [3.58, 7.394, 21.345], [-1.018, 2.127, 21.345], [-3.736, 5.93, 23.45], [-2.899, 8.271, 23.45], [-2.063, 10.612, 23.45], [-1.227, 12.953, 23.45], [-1.645, 4.175, 23.45], [-0.809, 6.516, 23.45], [0.027, 8.857, 23.45], [0.863, 11.197, 23.45], [-0.391, 0.078, 23.45], [0.445, 2.419, 23.45], [1.281, 4.76, 23.45], [2.117, 7.101, 23.45], [2.953, 9.442, 23.45]]}, "structure_relaxed_by_DFT": {"cell_angstrom": [[5.435, 7.608, 0.0], [-5.435, 7.608, 0.0], [0.0, 0.0, 28.95]], "elements": ["O", "O", "O", "O", "O", "O", "Ca", "Ca", "Ti", "Ti", "Ti", "Ti", "Ca", "Ca", "O", "O", "O", "O", "O", "O", "O", "O", "O", "O", "O", "O", "Ca", "Ca", "Ti", "Ti", "Ti", "Ti", "Ca", "Ca", "O", "O", "O", "O", "O", "O", "O", "O", "O", "O", "O", "O", "Ca", "Ca", "Ti", "Ti", "Ti", "Ti", "Ca", "Ca", "O", "O", "O", "O", "O", "O", "O", "O", "O", "O", "O", "O", "Ca", "Ca", "Ti", "Ti", "Ti", "Ti", "Ca", "Ca", "O", "O", "O", "O", "O", "O", "V", "V", "V", "V", "V", "V", "V", "V", "V", "V", "V", "V", "V", "V", "V", "V", "V", "V", "V", "V", "V", "V", "V", "V", "V", "V", "V", "V", "V", "V", "V", "V", "V", "V", "V", "V", "V", "V", "V", "V", "V", "V", "V", "V", "V", "V", "V", "V", "V", "V", "V", "V"], "positions_angstrom": [[-0.917, 11.352, 5.5], [-0.917, 3.744, 5.5], [-0.917, 7.666, 5.5], [4.517, 7.666, 5.5], [2.549, 5.705, 5.98], [-2.886, 5.705, 5.98], [0.227, 1.901, 6.401], [0.227, 9.509, 6.401], [-2.404, 7.555, 6.432], [3.031, 7.555, 6.432], [-2.404, 11.463, 6.432], [-2.404, 3.855, 6.432], [0.188, 13.313, 6.199], [0.188, 5.705, 6.199], [-2.844, 9.509, 6.447], [2.591, 9.509, 6.447], [1.121, 3.99, 7.495], [1.121, 11.598, 7.495], [1.121, 7.42, 7.495], [-4.314, 7.42, 7.495], [-1.641, 11.666, 8.058], [-1.641, 4.058, 8.058], [3.794, 7.352, 8.058], [-1.641, 7.352, 8.058], [-0.138, 9.509, 8.684], [-0.138, 1.902, 8.684], [2.568, 5.705, 9.132], [-2.866, 5.705, 9.132], [-5.295, 7.622, 9.054], [0.14, 7.622, 9.054], [0.14, 3.789, 9.054], [0.14, 11.397, 9.054], [-2.463, 9.509, 9.134], [2.972, 9.509, 9.134], [0.127, 5.705, 9.452], [0.127, 13.313, 9.452], [1.579, 3.496, 10.22], [1.579, 11.104, 10.22], [-3.856, 7.916, 10.22], [1.579, 7.916, 10.22], [-1.114, 11.161, 10.725], [-1.11, 3.517, 10.719], [-1.123, 7.887, 10.675], [4.329, 7.896, 10.716], [2.848, 5.73, 11.462], [-2.634, 5.69, 11.464], [0.25, 1.901, 11.736], [0.198, 9.505, 11.728], [-2.656, 7.628, 11.768], [2.787, 7.634, 11.745], [-2.671, 11.418, 11.772], [-2.659, 3.771, 11.764], [-0.1, 13.298, 11.751], [-0.16, 5.732, 11.75], [-2.822, 9.53, 12.151], [2.575, 9.493, 12.137], [1.16, 4.222, 13.011], [1.199, 11.656, 13.01], [1.16, 7.259, 13.052], [-4.238, 7.332, 12.988], [-1.598, 11.687, 13.455], [-1.572, 3.981, 13.474], [3.863, 7.437, 13.457], [-1.512, 7.308, 13.342], [-0.161, 9.467, 14.067], [0.211, 1.919, 14.162], [2.494, 5.753, 14.256], [-2.883, 5.743, 14.22], [-5.484, 7.61, 14.461], [-0.046, 7.632, 14.486], [-0.023, 3.731, 14.5], [-0.058, 11.417, 14.473], [-2.657, 9.564, 14.371], [2.619, 9.517, 14.372], [-0.41, 5.86, 15.536], [0.333, 13.332, 14.925], [1.605, 4.063, 15.78], [1.177, 10.715, 15.894], [-2.766, 7.703, 15.875], [1.808, 7.706, 15.686], [-2.026, 6.17, 17.052], [-1.458, 8.599, 17.229], [-0.466, 10.895, 17.168], [-0.025, 13.374, 16.805], [-0.063, 4.392, 17.026], [0.636, 6.85, 17.094], [1.402, 9.124, 17.134], [-2.953, 3.849, 17.158], [-4.259, 7.892, 17.143], [-3.571, 10.266, 17.232], [2.844, 4.906, 17.137], [3.421, 7.441, 16.984], [-0.91, 2.024, 17.149], [-3.739, 5.892, 19.069], [-2.898, 8.21, 19.204], [-2.045, 10.615, 19.203], [-1.232, 12.959, 19.175], [-1.618, 4.148, 19.173], [-0.803, 6.466, 19.161], [0.041, 8.855, 19.212], [0.89, 11.225, 19.206], [-0.418, 0.025, 19.152], [0.433, 2.361, 19.192], [1.31, 4.757, 19.175], [2.125, 7.102, 19.153], [2.969, 9.443, 19.154], [-2.268, 6.217, 21.25], [-1.432, 8.558, 21.25], [-0.596, 10.898, 21.25], [0.24, 13.239, 21.25], [-0.178, 4.461, 21.25], [0.658, 6.802, 21.25], [1.494, 9.143, 21.25], [-3.104, 3.876, 21.25], [-4.358, 7.972, 21.25], [-3.522, 10.313, 21.25], [2.749, 5.046, 21.25], [3.585, 7.387, 21.25], [-1.014, 2.12, 21.25], [-3.731, 5.924, 23.354], [-2.895, 8.265, 23.354], [-2.059, 10.606, 23.354], [-1.223, 12.947, 23.354], [-1.641, 4.168, 23.354], [-0.805, 6.509, 23.354], [0.031, 8.85, 23.354], [0.867, 11.191, 23.354], [-0.387, 0.072, 23.354], [0.449, 2.413, 23.354], [1.286, 4.754, 23.354], [2.122, 7.094, 23.354], [2.958, 9.435, 23.354]]}, "notes_on_the_results": {"known_limit": "The size of a negative barrier is unsure. Such a value says only that this method finds no barrier, with r²SCAN+rVV10's Fermi level above even HSE06's bulk conduction edge. Electrons can then enter the ceramic and bend its bands over 1 to 3 nm, so the value depends on the depth at which it's read, which here is the middle of a thin slab. On TiO₂ and titanates, and less so on NaTaO₃ and WO₃, a negative value may come more from the line-up than from bending, as it depends on which atoms place the edge. Which atoms place the edge correctly wasn't established.", "warnings": ["This interface has reacted: the film has pulled 1 O out of place, breaking each one's shortest bond to the ceramic. So these works are not those of an intact interface.", "The ceramic's top, from which the height is taken, is at its highest O, and 0.50 Å above the bare face's. Of the atoms in its outer 1 Å, 5 of 8 O have risen by 0.29 to 0.62 Å, 2 of 8 O have sunk by 0.28 to 0.37 Å and 4 of 4 Ca have sunk by 0.12 to 0.48 Å. The rest have kept their heights within 0.1 Å."]}, "run_times": ["search of a film's placings with PET-MAD (132 atoms): 171 s on 16 vCPUs (AMD EPYC).", "r²SCAN+rVV10 relaxation of a slab, 6 runs (52 to 132 atoms): 55 to 1,155 s each on 16 vCPUs (AMD EPYC).", "r²SCAN+rVV10 levels of a slab (132 atoms): 140 s on 16 vCPUs (AMD EPYC)."]}